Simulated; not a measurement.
{"formula": "V4CSe5", "space_group": "C2/m", "property": "magnetic ordering temperature, exchange couplings and magnons", "method": {"name": "r²SCAN linear response, with a classical Monte Carlo", "program": "The DFT code and UppASD 6.0.2"}, "notes": ["The spins are turned slightly, with all the electrons free to relax, and the energy is mapped on E = −Σ J e·e over pairs of unit vectors, so a positive J favours parallel spins.", "The response is on a k-mesh of 525 points, with 112 empty bands and a smearing of 0.1 eV.", "The model leaves out anisotropy, which can hold a collinear order against a small gain.", "The Curie–Weiss temperature is much rougher than an ordering temperature, and can have the wrong sign where couplings compete.", "A coupling's neighbours are the number of such pairs that an atom of its first site has, on average.", "An element's sites are numbered as they come in the structure.", "The remaining notes are on the crystal's structure and ground state.", "Without a U, r²SCAN can turn an insulating sulfide or selenide with moments into a metal, as r²SCAN did GaV₄S₈ in our tests, though most such metals had no gap in HSE06 either.", "r²SCAN can give a metal moments that are too large, or that the real one lacks, and can choose the wrong order."], "caution": "Some of these results are doubtful; see the notes after them.", "values": {"neel_temperature_K": null, "mean_field_temperature_K": null, "curie_weiss_temperature_K": -624, "model_keeps_the_order": false, "magnon_bandwidth_meV": null, "mean_spins_with_what_they_induce_μB": {"V2": 1.06}, "chief_couplings": [{"pair": "V2–V2", "distance_Å": 2.85, "neighbours": 1, "spins": "opposed", "J_meV": -94.5}, {"pair": "V2–V2", "distance_Å": 3.33, "neighbours": 2, "spins": "parallel", "J_meV": 12.7}, {"pair": "V2–V2", "distance_Å": 4.08, "neighbours": 1, "spins": "opposed", "J_meV": 10.4}, {"pair": "V2–V2", "distance_Å": 4.38, "neighbours": 2, "spins": "opposed", "J_meV": -42.9}, {"pair": "V2–V2", "distance_Å": 6.93, "neighbours": 2, "spins": "parallel", "J_meV": -4.4}, {"pair": "V2–V2", "distance_Å": 7.69, "neighbours": 4, "spins": "parallel", "J_meV": -1.8}, {"pair": "V2–V2", "distance_Å": 8.14, "neighbours": 4, "spins": "parallel", "J_meV": 0.8}]}, "structure": {"cell": {"a": 15.929, "b": 3.331, "c": 6.926, "beta": 102.7}, "sites": [["V", "4i", 0.124, 0, 0.0642], ["V", "4i", 0.4994, 0, 0.2055], ["C", "2a", 0, 0, 0], ["Se", "2c", 0, 0, 0.5], ["Se", "4i", 0.3384, 0, 0.1625], ["Se", "4i", 0.3422, 0, 0.6725]], "relaxed_in": "r²SCAN", "starting_structure": "a calculated one from the Alexandria database"}, "ground_state": {"method": "r²SCAN", "program": "dft", "energy_above_hull_meV_per_atom": 181, "magnetic_order": "antiferromagnetic"}, "notes_on_the_results": {"notes": ["With all its spins parallel, the crystal lies 75 meV per spin above this order in r²SCAN, which is far less than in the model. So its spins don't follow the model, and none of these values can be relied on.", "In this calculation it is a metal.", "All of one atom's couplings add up to: V2 +189 meV. In such a sum each counts as positive where it favours this order. The model fades them out between 7 and 14 Å, and each sum is of the faded ones, though the chief couplings are given whole. In the model, parallel spins lie 175 meV per spin above this order, with the structure held.", "Cooled in UppASD, the model ends in another collinear order, 31 meV per spin below this order. That gain is 24.9% of the cooled state's energy. In that state the V2–V2 pairs at 4.08 Å that are opposed in this order have a mean cosine of +1.00, and the V2–V2 pairs at 6.93 Å that are parallel in this order have a mean cosine of −1.00.", "In a classical Monte Carlo (UppASD) the cooled state orders at 549 K, against 972 K in mean field. Since that state isn't the collinear order that was calculated, neither of its temperatures is given as a value. Couplings from small turns may not hold so far from the calculated order, so they suggest only that turning some spins would lower it. Moments this small change their size as they turn, which the model leaves out, so the temperatures may be wrong by a factor of two or more."]}, "run_times": {"this_property": ["r²SCAN single point (10 atoms, 96 k-points, spin-polarised, light settings): 17 s on 4 vCPUs (AMD EPYC).", "r²SCAN single point with exchange couplings (10 atoms, 525 k-points, spin-polarised): 29 min on 16 vCPUs (AMD EPYC).", "UppASD, classical Heisenberg Monte Carlo temperature scan with the model's ground state (2 spins and 120 couplings per cell, supercells of some thousands of spins): 28 s on 16 vCPUs (AMD EPYC).", "Together these used 8.0 vCPU-hours."]}}